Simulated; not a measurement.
{"material": "amorphous Ca₅₀Si₅₀ oxide", "nominal_atomic_percent": {"Ca": 20.0, "O": 60.0, "Si": 20.0}, "how_its_cells_were_made": "The learned potential PET-MAD-S 1.6 cooled 6 melts of about 100 atoms (starting temperature 3700 to 4100 K) at 82 to 90 K/ps, with its pressure corrected to DFT's, to 45% of their starting temperature, and then to 300 K in a few ps. VASP, in r²SCAN+rVV10 without spin, then relaxed each glass's atoms and volume at 0 K. Springs kept the hot anions from pairing. So fast a quench leaves more disorder than a real glass has, and the composition may really crystallise or unmix.", "cell": "Number 1 of 6. One cell's values scatter about the glass's.", "atoms_in_the_cell": {"Ca": 20, "O": 60, "Si": 20}, "structure": {"method": "A learned potential's quench, last relaxed in r²SCAN+rVV10 by our DFT code.", "cubic_cell_side_angstrom": 11.214, "positions_angstrom": {"Ca": [[9.02, 10.86, 5.37], [1.1, 4.63, 2.21], [0.51, 11.13, 7.98], [8.5, 4.82, 6.87], [8.96, 5.44, 3.04], [9.68, 10.34, 0.61], [6.49, 9.34, 0.11], [0.15, 8.25, 9.57], [4.63, 1.69, 0.62], [3.96, 4.55, 8.85], [3.19, 7.62, 6.79], [5.19, 6.92, 3.49], [11.06, 2.52, 4.49], [8.77, 6.26, 10.74], [6.46, 8.95, 6.47], [6.69, 0.25, 2.76], [3.3, 7.5, 0.62], [3.63, 1.88, 4.07], [7.61, 1.46, 10.48], [5.64, 2.52, 6.81]], "O": [[5.03, 6.86, 8.18], [3.58, 4.05, 6.68], [1.5, 7.0, 8.14], [3.16, 5.83, 2.23], [8.06, 4.87, 1.07], [7.04, 9.67, 4.4], [2.97, 11.17, 8.37], [6.18, 2.11, 4.69], [7.16, 2.83, 2.47], [6.31, 0.29, 0.55], [1.47, 1.94, 8.82], [10.16, 9.56, 8.12], [4.64, 8.54, 10.27], [2.74, 0.84, 10.81], [4.26, 4.55, 4.17], [5.09, 6.84, 5.71], [3.5, 3.15, 2.0], [4.06, 0.95, 6.15], [1.96, 10.42, 6.22], [1.27, 4.52, 8.97], [4.39, 5.95, 10.5], [8.22, 10.13, 10.02], [11.18, 5.35, 6.7], [7.36, 7.22, 3.12], [5.61, 4.9, 2.02], [9.42, 1.41, 0.53], [7.83, 10.5, 7.31], [1.19, 7.36, 0.22], [2.5, 10.01, 1.18], [0.78, 10.33, 10.28], [9.3, 8.54, 4.2], [1.94, 3.53, 4.55], [0.29, 2.96, 10.95], [8.04, 9.62, 2.02], [6.85, 7.17, 10.2], [4.19, 2.28, 9.19], [2.21, 5.95, 5.37], [8.33, 3.93, 4.7], [4.35, 9.53, 6.8], [10.57, 5.95, 1.5], [9.46, 0.74, 8.84], [0.05, 10.05, 4.5], [6.26, 3.16, 0.02], [9.96, 8.15, 0.21], [4.55, 8.76, 2.24], [10.93, 2.89, 2.28], [4.29, 0.24, 2.61], [2.62, 9.72, 3.8], [1.54, 0.95, 4.2], [6.16, 4.66, 7.31], [0.32, 7.57, 5.15], [10.34, 3.12, 8.5], [0.12, 8.31, 2.51], [8.02, 2.56, 7.48], [10.33, 6.13, 9.05], [11.04, 5.17, 4.12], [8.61, 1.33, 4.02], [7.45, 6.87, 6.84], [0.59, 0.65, 1.14], [10.34, 1.33, 6.5]], "Si": [[5.29, 7.12, 9.84], [10.83, 2.01, 0.96], [8.84, 10.38, 8.57], [9.46, 1.94, 7.71], [4.08, 4.54, 2.5], [0.45, 5.79, 8.24], [6.79, 3.95, 1.3], [3.57, 10.02, 2.47], [5.98, 6.21, 6.94], [0.56, 5.95, 5.28], [0.49, 3.14, 9.36], [3.49, 10.86, 6.82], [10.89, 8.54, 4.03], [2.95, 1.31, 9.25], [1.63, 11.01, 0.23], [3.01, 4.48, 5.27], [11.09, 7.4, 1.12], [7.86, 8.72, 3.36], [1.57, 10.66, 4.62], [7.59, 2.61, 4.08]]}}, "density": {"method": "The volume that VASP's r²SCAN+rVV10 gave after the learned potential's quench.", "known_error": "It was 4% from the measured density (root mean square) in 45 oxide glasses and dense films.", "g_per_cm3": 2.74}, "thermal_conductivity": {"method": "Calculated by the harmonic theory of Allen and Feldman, in r²SCAN+rVV10 without spin, by our plane-wave PAW DFT code. That relaxed the cell's atoms again at its volume, to 0.003 eV/Å, and found its force constants by perturbation theory, at 500 eV and Γ. They were interpolated to 4×4×4 wavevectors, with the long-ranged forces of the Born charges. A mode's diffusivity sums its couplings to the others by the heat flux, and we gave that sum's delta function a Gaussian's standard deviation of 1.2 meV, which is four spacings of the lower half of the modes. The modes have Bose–Einstein statistics, and the structure is frozen at every temperature. Anharmonicity, the long free paths of sound waves, any electrons' heat and a film's interfaces are left out.", "known_error": "It usually reads low, and it failed its check on films. For about 55 bulk oxide glasses at room temperature, it gave a median 0.8 of the measured value, and 0.65 to 1.1 for eight in ten. About a quarter of those were measured as diffusivities, which we multiplied by our own heat capacities. For 19 oxide and nitride films the median was 0.8 too, but that range was 0.5 to 1.6, and it predicted the changes between one laboratory's films no better than assuming none. In–Zn and In–Ga–Zn oxides read 0.45 to 0.75, and no oxide of Hf or Zr could be checked. Other temperatures are nearly unchecked, and the cold values can be much lower still, as Si₃N₄'s was at 100 K.", "at_300_k_w_per_m_k": 0.801, "along_x_y_and_z_at_300_k_w_per_m_k": [0.714, 0.893, 0.795], "by_temperature_w_per_m_k": {"100 K": 0.455, "150 K": 0.604, "200 K": 0.697, "250 K": 0.758, "300 K": 0.801, "400 K": 0.857, "500 K": 0.891, "600 K": 0.912}}, "dielectric_response": {"method": "Perturbation theory in r²SCAN+rVV10 by our DFT code, on a shifted 2×2×2 mesh, with the ions' part from the harmonic modes at Γ. One soft mode can dominate that part in a cell.", "known_error": "These weren't themselves checked against measurements. In 356 oxide cells both constants were a median 2% above those of a method in VASP, whose static constant erred by about 25% against measured oxides. That one was 1.6 to 1.8 times too high for five of nine films with much La or Zr, and only 0.4 to 0.6 of the four highest measured constants, those of Nb₂O₅, SrTa₂O₆, LaLuO₃ and a bismuth borate.", "electronic_dielectric_constant": 2.64, "static_dielectric_constant": 8.52, "mean_born_charges_e": {"Ca": 2.33, "O": -1.78, "Si": 3.01}}, "run_times": ["r²SCAN+rVV10 relaxation, perturbation theory with a field and Allen–Feldman sums in our DFT code (100 atoms): 526 s on 16 vCPUs (AMD EPYC)."]}